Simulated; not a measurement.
{"series": "Ti adatoms on faces of Cu", "what_changes": "the face", "about": "These values are gathered from the members' own records, and the series may have further members that aren't given here. A pair of members is compared in the methods that have both. The methods disagree on it if two put it in opposite orders, each by more than any stated margin, and it's otherwise too close to tell if one is within that margin. Signs are counted likewise. A percentage is null where the mean size is within the margin. Agreement between methods doesn't show that they're right.", "quantities": [{"quantity": "barrier for hopping, in the easiest direction, in eV", "methods_and_checks": ["Plane-wave PAW in the DFT code. Sites and paths were searched on a learned potential that was corrected to each member's first method, and were converged in every semilocal one, while any hybrid's values are single points. A barrier for hopping is the highest saddle on the lowest route that was found from the adatom's lowest site to a copy of it, less that site's energy. On flat faces, mostly of metals, r²SCAN+rVV10's barriers have a median error of 26% against 87 measurements, which misses our mark of 20%."], "members": [{"member": "Cu(100)", "r²SCAN+rVV10": 0.381, "PBEsol": 0.55, "RPBE": 0.446}, {"member": "Cu(110)", "note": "Its own record lists a doubt, and the adatom is only metastable on the surface. A rearranged structure has an adsorption energy of -4.22 eV in r²SCAN+rVV10.", "r²SCAN+rVV10": 0.221, "PBEsol": 0.138, "RPBE": 0.17}, {"member": "Cu(111)", "r²SCAN+rVV10": 0.009, "PBEsol": 0.017, "RPBE": 0.007}], "agreement": {"margin": 0.02, "all methods": {"on_each_member's_sign": {"agree": 2, "disagree": 0, "too_close_to_tell": 1}, "on_each_pair's_order": {"agree": 3, "disagree": 0}}, "PBEsol against r²SCAN+rVV10": {"on_each_member's_sign": {"agree": 2, "disagree": 0, "too_close_to_tell": 1}, "on_each_pair's_order": {"agree": 3, "disagree": 0}, "mean_difference": 0.0313, "mean_absolute_difference_as_percent_of_the_mean_size": 42.6, "mean_absolute_difference_in_changes_between_members_as_percent_of_their_mean_size": 67.7}, "RPBE against r²SCAN+rVV10": {"on_each_member's_sign": {"agree": 2, "disagree": 0, "too_close_to_tell": 1}, "on_each_pair's_order": {"agree": 3, "disagree": 0}, "mean_difference": 0.004, "mean_absolute_difference_as_percent_of_the_mean_size": 19.3, "mean_absolute_difference_in_changes_between_members_as_percent_of_their_mean_size": 31.2}}}, {"quantity": "barrier for exchange with a surface atom, in eV", "methods_and_checks": ["Plane-wave PAW in the DFT code. Sites and paths were searched on a learned potential that was corrected to each member's first method, and were converged in every semilocal one, while any hybrid's values are single points. In an exchange the adatom takes a surface atom's place, and that atom becomes the adatom. On flat faces, mostly of metals, r²SCAN+rVV10's barriers have a median error of 26% against 87 measurements, which misses our mark of 20%."], "members": [{"member": "Cu(100)", "r²SCAN+rVV10": 0.888, "PBEsol": 0.769, "RPBE": 0.613}, {"member": "Cu(110)", "note": "Its own record lists a doubt, and the adatom is only metastable on the surface. A rearranged structure has an adsorption energy of -4.22 eV in r²SCAN+rVV10.", "r²SCAN+rVV10": 0.294, "PBEsol": 0.17, "RPBE": 0.183}], "agreement": {"margin": 0.02, "all methods": {"on_each_member's_sign": {"agree": 2, "disagree": 0}, "on_each_pair's_order": {"agree": 1, "disagree": 0}}, "PBEsol against r²SCAN+rVV10": {"on_each_member's_sign": {"agree": 2, "disagree": 0}, "on_each_pair's_order": {"agree": 1, "disagree": 0}, "mean_difference": -0.121, "mean_absolute_difference_as_percent_of_the_mean_size": 20.6, "mean_absolute_difference_in_changes_between_members_as_percent_of_their_mean_size": 0.8}, "RPBE against r²SCAN+rVV10": {"on_each_member's_sign": {"agree": 2, "disagree": 0}, "on_each_pair's_order": {"agree": 1, "disagree": 0}, "mean_difference": -0.193, "mean_absolute_difference_as_percent_of_the_mean_size": 32.7, "mean_absolute_difference_in_changes_between_members_as_percent_of_their_mean_size": 27.6}}}, {"quantity": "adsorption energy, in eV", "methods_and_checks": ["Plane-wave PAW in the DFT code. Sites and paths were searched on a learned potential that was corrected to each member's first method, and were converged in every semilocal one, while any hybrid's values are single points. An adsorption energy is from the clean slab and the free atom, and is negative where the atom binds. Against 26 measured adsorption energies of metal atoms, nearly all on metals, r²SCAN+rVV10's median error is 26% (0.53 eV; always guessing the measured median gives 15%), and it binds too strongly in 21. That misses our mark of 10%."], "members": [{"member": "Cu(100)", "r²SCAN+rVV10": -3.45, "PBEsol": -4.133, "RPBE": -3.079}, {"member": "Cu(110)", "note": "Its own record lists a doubt, and the adatom is only metastable on the surface. A rearranged structure has an adsorption energy of -4.22 eV in r²SCAN+rVV10.", "r²SCAN+rVV10": -3.981, "PBEsol": -4.639, "RPBE": -3.586}, {"member": "Cu(111)", "r²SCAN+rVV10": -3.407, "PBEsol": -3.847, "RPBE": -2.949}], "agreement": {"margin": 0.02, "all methods": {"on_each_member's_sign": {"agree": 3, "disagree": 0}, "on_each_pair's_order": {"agree": 3, "disagree": 0}}, "PBEsol against r²SCAN+rVV10": {"on_each_member's_sign": {"agree": 3, "disagree": 0}, "on_each_pair's_order": {"agree": 3, "disagree": 0}, "mean_difference": -0.594, "mean_absolute_difference_as_percent_of_the_mean_size": 16.4, "mean_absolute_difference_in_changes_between_members_as_percent_of_their_mean_size": 42.3}, "RPBE against r²SCAN+rVV10": {"on_each_member's_sign": {"agree": 3, "disagree": 0}, "on_each_pair's_order": {"agree": 3, "disagree": 0}, "mean_difference": 0.408, "mean_absolute_difference_as_percent_of_the_mean_size": 11.3, "mean_absolute_difference_in_changes_between_members_as_percent_of_their_mean_size": 15.2}}}]}